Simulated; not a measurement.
{"formula": "KCaSmBr6", "space_group": "P-31c", "property": "relaxed structure and formation energy", "method": {"name": "r²SCAN+rVV10", "program": "our DFT code"}, "notes": ["A learned potential took the relaxation's first steps, and DFT finished it. No distortion of lower symmetry was looked for, except any that an order of spins or orbitals brings, so the crystal may be unstable against one.", "The hull is built from a list of measured and predicted phases of these elements, in the same method. Most of those were relaxed by a learned potential and then loosely by DFT, which in a few left the potential's cell as it was.", "The formation energy is relative to bcc K, fcc Ca, rhombohedral Sm and solid Br₂.", "Our list of phases has no other structure of this formula, so none was compared.", "Sm is calculated as trivalent, with its 4f electrons held in the core, so their moment and levels are left out. Its PAW file is pslibrary's, regenerated with an added f projector that was set by agreement with VASP.", "Holding 4f in the core leaves false steps in formation energy from one lanthanide to the next. The energy above the hull mostly cancels these steps. A frozen 4f shell overstates the lanthanides' contraction. In our r²SCAN tests against measured cells, insulators' volumes were typically 2% too large with Pr or Nd and 1 to 2% too small with Dy to Tm, against 0.5% too large with Y, La or Lu. Sm's empty 4f level may really lie below the conduction band, and narrow the gap.", "The gap in r²SCAN+rVV10 is usually too narrow, unless a real 4f level lies inside it."], "values": {"formation_energy_eV_per_atom": -2.16, "energy_above_hull_meV_per_atom": 27, "band_gap_eV": 4.78, "gap_is_direct": false, "least_direct_gap_eV": 4.84, "density_g_per_cm3": 3.64, "volume_Å3_per_atom": 35.95, "magnetic_order_without_4f_moments": "none", "dimensions_of_bonding": 3, "is_polar": false, "nearest_neighbours_Å": {"Sm–Br": 2.85, "Ca–Br": 2.88, "K–Br": 3.24}, "neighbours": {"K": "6 Br at 3.24 Å [KBr₆ octahedron, angles 87 to 93°]", "Ca": "6 Br at 2.88 Å [CaBr₆ octahedron, angles 83 to 96°]", "Sm": "6 Br at 2.85 Å [SmBr₆ octahedron, angles 84 to 96°]", "Br": "1 Sm at 2.85 Å, 1 Ca at 2.88 Å and 1 K at 3.24 Å"}, "lowest_mixture_of_other_formulas": [{"formula": "KCaBr3", "space_group": "Cmcm", "share_of_atoms": 0.556, "formation_energy_eV_per_atom": -2.205, "structure_is_from": "the Materials Project"}, {"formula": "SmBr3", "space_group": "Cmcm", "share_of_atoms": 0.444, "formation_energy_eV_per_atom": -2.167, "structure_is_from": "the Materials Project"}], "energy_above_that_mixture_meV_per_atom": 27}, "structure": {"cell": {"a": 7.411, "c": 13.602}, "sites": [["K", "2b", 0, 0, 0], ["Ca", "2c", "1/3", "2/3", 0.25], ["Sm", "2d", "2/3", "1/3", 0.25], ["Br", "12i", 0.0029, 0.3684, 0.6297]], "relaxed_in": "r²SCAN+rVV10", "before_relaxation": {"source": "a calculated one from the Alexandria database", "space_group": "P-31c", "cell": {"a": 7.534, "c": 14.304}, "sites": [["K", "2b", 0, 0, 0], ["Ca", "2c", "1/3", "2/3", 0.25], ["Sm", "2d", "2/3", "1/3", 0.25], ["Br", "12i", 0.0042, 0.3714, 0.6351]]}}, "notes_on_the_results": {"notes": ["Through its 6 Br, Ca shares edges with 3 Sm. Through its 6 Br, Sm shares edges with 3 Ca. That count leaves out K.", "No moments survive from a start with parallel spins.", "The band gap is indirect, from Γ to M. The least direct gap lies at M."], "on_the_method": {"known_error": "On compounds with a large volume per atom in our tests, it missed measured formation enthalpies by 0.06 eV per atom and volumes by 1.7% on average. Its competing phases and elements may have used any of our builds. Put on one zero, their energies agreed within 0.13 meV per atom in nine of ten, but about one magnetic run in fifty ended in another state."}}, "run_times": {"relaxation_and_ground_state": ["The learned potential PET-OMat, first guess at the structure, which DFT may not use (18 atoms): 11 s on 4 vCPUs (AMD EPYC).", "Our DFT code, r²SCAN+rVV10 single point (18 atoms, 18 k-points, spin-polarised): 44 s on 4 vCPUs (Intel Xeon).", "Our DFT code, r²SCAN+rVV10 relaxation, 2 runs (18 atoms): 14 s (75 k-points, 2 steps) and 23 s (18 k-points, 7 steps) on 16 vCPUs (Intel Xeon).", "Our DFT code, r²SCAN+rVV10 single point with band energies, 2 runs (18 atoms, 18 k-points): 11 s (bands at 30 k-points) and 19 s (bands at 18 k-points) on 16 vCPUs (Intel Xeon).", "Together these used 22 vCPU-minutes."]}}